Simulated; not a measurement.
{"formula": "Ca3MnBr8", "space_group": "R-3m", "property": "magnetocrystalline anisotropy and orbital moments", "method": {"name": "r²SCAN with spin–orbit coupling, in the projected form, by second variation", "program": "dft", "known_error": "On insulators with first-row d³ or high-spin d⁵ ions in our tests, it missed the measured anisotropy by up to 0.35 meV per magnetic atom. On eight of those in the DFT code, second variation missed by up to 0.13 meV, which was half of that crystal's measured value, and gave the wrong sign for one with a tiny anisotropy. r²SCAN has no unique form for spins that can tilt. On 60 random magnets with small cells, in the DFT code but with older PAW data and coarser k-meshes, the spin–orbit part in its multicollinear form, which we trust less, differed from the projected form's by a median of 21%, and had the other sign for 6. In the projected form, second variation came within 10% of self-consistent runs for 56 of the 58 of those that had both."}, "notes": ["Spin–orbit coupling is added to the collinear state by second variation. In r²SCAN the spin moments within atomic spheres are Mn ±4.55 μB. This calculation leaves out the U, so its moments and gap differ from the ground state's. Without spin–orbit coupling, and on a rough k-mesh, the gap is about 3.4 eV.", "The anisotropy is for 0 K, and includes the dipolar energy. We haven't tested the orbital moments against measurements.", "The remaining notes are on the crystal's structure and ground state.", "In our tests on five chlorides and bromides, the gap in r²SCAN with a U was up to 1.5 eV too narrow.", "r²SCAN+U+rVV10 can choose the wrong magnetic order, or give one to a crystal that really has none."], "structure": {"cell": {"a": 8.267, "c": 18.8}, "sites": [["Ca", "9d", 0.5, 0, 0.5], ["Mn", "3b", 0, 0, 0.5], ["Br", "6c", 0, 0, 0.2505], ["Br", "18h", 0.1577, 0.8423, 0.5818]], "relaxed_in": "r²SCAN+U+rVV10 (U = 1.7 eV on Mn)", "starting_structure": "a calculated one from the Alexandria database"}, "values": {"anisotropy_constant_MJ_per_m3": 0.011, "anisotropy_energy_meV_per_magnetic_atom": 0.025, "easy_axis": "[1 −1 −4]", "hard_axis": "[−1 1 −0.15]", "direction_is_clear_of_the_known_error": false, "orbital_moments_μB": {"spins along [1 −1 −4]": {"Mn": 0.013}, "spins along [110]": {"Mn": 0.012}}}, "ground_state": {"method": "r²SCAN+U+rVV10", "program": "dft", "energy_above_hull_meV_per_atom": 11, "magnetic_order": "antiferromagnetic"}, "notes_on_the_results": {"notes": ["In the calculated order, spins are opposed in 2/3 of the Mn–Mn pairs at 7.88 Å and in 2/3 at 8.27 Å. The real crystal's pattern can be another.", "The easiest direction comes out as [1 −1 −4]. Spins along [110] cost 0.0251 meV per magnetic atom more, and along [−1 1 −0.15], the hardest, 0.0318. The barrier between the first two is K = 0.0109 MJ/m³. K is less than semilocal functionals usually miss by in an insulator, so which direction is easier isn't settled.", "In meV per magnetic atom, the energy along [110] less that along [1 −1 −4] is made of +0.0265 from spin–orbit coupling in second variation and −0.0014 from the dipolar fields between the atoms (without a sample's shape). Half the change in each element's spin–orbit energy is Ca +0.0001, Mn +0.0117, Br +0.0140. That splits what two elements cause together equally between them, and would add up to the first part if second order were exact.", "Orbital moments are means over a site's atoms, projected on orthogonalised (Löwdin) atomic orbitals, in second variation, and positive where parallel to the atom's spin.", "The dipolar part is summed over the spin density of the run without spin–orbit coupling. It leaves out each atom's field on itself, taking an atom to be all the points that lie nearest to it. With touching spheres as the atoms, it would be −0.0008 meV per magnetic atom, in place of −0.0014.", "In its projected form, r²SCAN sees the spin density only along the direction that is being tested, so a tilt of the spins away from that direction has no exchange field.", "The finest k-mesh has 144 points, with a smearing of 0.05 eV. The directions are compared by their free energies at that smearing. The PAW data and the cutoff, of 528 eV, are the defaults of the DFT code.", "The remaining notes are on the crystal's structure and ground state.", "The crystal's relaxation began in space group C2/m with 12 atoms in the primitive cell, and ended within 0.03 Å of the higher symmetry of space group R-3m.", "The spins lie 7.9 Å or more apart and hardly couple, so they would be paramagnetic at all but the lowest temperatures."]}, "run_times": {"this_property": ["r²SCAN single point (24 atoms, 18 k-points, spin-polarised): 12 s on 8 vCPUs (Intel Xeon).", "NumPy and SciPy, dipolar sum over the spin density: 14 s on 8 vCPUs (Intel Xeon).", "r²SCAN single point with force-theorem magnetic anisotropy, continued from the converged state, 2 runs (24 atoms, 18 k-points, spin-polarised): 46 s and 2.8 min (144-point k-mesh for the non-self-consistent bands) on 8 vCPUs (Intel Xeon).", "Together these used 32 vCPU-minutes."]}}